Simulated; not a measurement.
{"formula": "Li3CaReN3", "space_group": "R-3", "property": "Bader charges", "method": {"name": "r²SCAN, with Bader's analysis of the density", "program": "our DFT code", "known_error": "In our tests on over 100 crystals, our DFT code's and VASP's mean charges of an element differed by 0.01 e in the median, and by about 0.3 e at most, in perchlorates, where our DFT code's match a calculation with all the electrons."}, "notes": ["A Bader charge is not an oxidation state: in a salt it's usually smaller, and in an alloy it also counts how the atoms share the space.", "Our own script averages the atoms' charges, and gives any maximum of the density on a bond between two like atoms of a non-metal or metalloid to those atoms.", "The values leave out spin–orbit coupling.", "The remaining notes are on the crystal's structure and ground state.", "The gap in r²SCAN is typically 20 to 30% too narrow, by our tests."], "structure": {"cell": {"a": 5.79, "c": 19.13}, "sites": [["Li", "18f", 0.025, 0.3961, 0.3692], ["Ca", "6c", 0, 0, 0.1611], ["Re", "6c", 0, 0, 0.4395], ["N", "18f", 0.005, 0.3132, 0.5904]], "relaxed_in": "r²SCAN", "starting_structure": "a calculated one from the Open Quantum Materials Database"}, "values": {"mean_charges_e": {"Li": 0.86, "Ca": 1.48, "Re": 1.24, "N": -1.77}, "mean_basin_volumes_Å3": {"Li": 3.0, "Ca": 12.9, "Re": 15.9, "N": 18.2}}, "ground_state": {"method": "r²SCAN", "program": "our DFT code", "energy_above_hull_meV_per_atom": 0, "magnetic_order": "none"}, "run_times": {"this_property": ["Our DFT code, r²SCAN single point with Bader charges (16 atoms, 245 k-points): 17 s on 4 vCPUs (Intel Xeon)."]}}